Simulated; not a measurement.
{"formula": "Ni2SiO4", "space_group": "Pnma", "property": "surface energy and band edges", "of": {"face": "(1 0 0)", "termination": "Ni, with 2 O at 0.65 Å beneath it as cut"}, "method": {"name": "r²SCAN+U (U = 2.4 eV on Ni) on a slab", "program": "dft", "known_error": "Magnets with a gap are untested, and on ten faces of other crystals ionisation energies were on average 0.8 eV too low in r²SCAN and 0.4 eV off in HSE06, and up to 1.7 and 1.1 too low. No slab in those tests had a U."}, "notes": ["The slab was started in the crystal's magnetic order, and no other was tried at the face.", "The band edges are the crystal's own, and leave out the face's states in the gap.", "The moments are sizes, for each element's outermost atoms, however deep those lie. Each is within a sphere whose radius is about 0.4 of its atom's shortest bond, so a change in that bond at the face changes the value by that alone.", "The cut breaks 21.4 Ni–O (2.11 to 2.17 Å) bonds per nm², for the two new faces together.", "With a U, the d or f electrons at a face may have several states, and no other was sought.", "The slab is bare and stoichiometric. A learned potential (PET-OMat) chose its cut and starting positions, from which r²SCAN+U relaxed it, with its middle held. A reconstruction may have been missed.", "The remaining notes are on the crystal's structure and ground state.", "In our tests on oxides of divalent Mn or Ni, the gap in r²SCAN with a U was mostly too narrow, by up to 1.8 eV.", "r²SCAN+U can choose the wrong magnetic order, or give one to a crystal that really has none."], "values": {"surface_energy_J_per_m2": 1.12, "ionisation_energy_eV": 5.72, "electron_affinity_eV": 1.84, "gap_at_face_eV": 2.57, "empty_surface_states_below_conduction_bottom_eV": 1.31, "tensile_surface_stress_averaged_over_directions_N_per_m": -1.4, "outer_atoms_move_out_from_slab_middle_A": {"Ni": -0.38}, "moment_within_spheres_of_topmost_atoms_μB": {"Ni": 1.58}, "their_moment_within_spheres_in_the_crystal_μB": {"Ni": 1.72}}, "structure": {"cell": {"a": 10.14, "b": 5.92, "c": 4.735}, "sites": [["Ni", "4a", 0, 0, 0], ["Ni", "4c", 0.2268, 0.25, 0.4928], ["Si", "4c", 0.4058, 0.25, 0.9267], ["O", "4c", 0.055, 0.25, 0.7171], ["O", "4c", 0.4065, 0.25, 0.2682], ["O", "8d", 0.163, 0.5301, 0.2744]], "relaxed_in": "r²SCAN+U (U = 2.4 eV on Ni)", "starting_structure": "a measured one from the Crystallography Open Database", "slab": {"atoms": 168, "thickness_A": 30.4, "surface_cell": {"a": 5.92, "b": 9.47, "gamma": 90.0}}}, "ground_state": {"method": "r²SCAN+U", "program": "dft", "energy_above_hull_meV_per_atom": 0, "magnetic_order": "antiferromagnetic"}, "notes_on_the_results": {"notes": ["A calculation of the band edges in HSE06 failed."]}, "run_times": {"this_property": ["The learned potential PET-OMat, first guess at the structure, which DFT may not use (56 atoms): 25 s on 4 vCPUs (AMD EPYC).", "The learned potential PET-OMat, screening and relaxations of candidate slabs, 6 runs: from 8 s (at most 96 atoms) to 9.9 min (at most 200 atoms, 9 faces) on 16 vCPUs, summing to 19 min.", "r²SCAN+U relaxation in a fixed cell (112 atoms, 6 k-points, spin-polarised, cell with vacuum, 4 steps): 8 s on one H100 GPU.", "r²SCAN+U relaxation in a fixed cell, 5 runs (spin-polarised, cell with vacuum): from 2.6 min (112 atoms, 4 k-points, 5 steps) to 6.0 min (168 atoms, 4 k-points, 6 steps) on 16 vCPUs (AMD EPYC), summing to 20 min.", "r²SCAN+U single point, 11 runs (spin-polarised): from 33 s (56 atoms, 30 k-points) to 7.2 min (168 atoms, 12 k-points, cell with vacuum) on 16 vCPUs, summing to 34 min.", "r²SCAN+U single point (56 atoms, 36 k-points, spin-polarised): 7.2 min on 4 vCPUs (AMD EPYC 7R43).", "r²SCAN+U single point with band energies, 5 runs (spin-polarised): from 16 s (56 atoms, 8 k-points, bands at 1 k-point) to 13 min (168 atoms, 6 k-points, bands at 14 k-points, cell with vacuum) on 16 vCPUs (AMD EPYC), summing to 39 min.", "HSE06 single point with band energies (56 atoms, 8 k-points, bands at 3 k-points, spin-polarised): 2.2 min on 32 vCPUs (AMD EPYC).", "HSE06 single point, unfinished (112 atoms, 6 k-points, spin-polarised, cell with vacuum): 16 h on 32 vCPUs (AMD EPYC).", "HSE06 single point, with its SCF unconverged (112 atoms, 4 k-points, spin-polarised, cell with vacuum): 67 min on 32 vCPUs (Intel Xeon).", "HSE06 single point, 2 runs (112 atoms, 4 k-points, spin-polarised, cell with vacuum): 5.4 to 7.7 h each on 32 vCPUs (Intel Xeon).", "Together these used 988 vCPU-hours and 8 s of an H100.", "These runs were for 3 cuts of its faces together."]}}